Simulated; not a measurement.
{"formula": "Sc2IrGe2", "space_group": "P4/mbm", "property": "electric field gradients and quadrupole couplings", "method": {"name": "r²SCAN", "program": "dft", "known_error": "These runs use's own PAW data, which differ from the ground state's."}, "notes": ["The gradients are for atoms at rest. Vzz is the tensor's principal value of largest size. A coupling is the size of eQVzz/h, for the isotope's tabulated quadrupole moment Q (Stone, IAEA, INDC(NDS)-0833, 2021).", "Spin–orbit coupling is left out, which can move the gradients at and beside Ir. In our tests it moved some heavy elements' by next to nothing, and Bi's in Bi₂Se₃ by over half."], "caution": "Some of these results are doubtful; see the notes after them.", "structure": {"cell": {"a": 6.457, "c": 4.152}, "sites": [["Sc", "4g", 0.1722, 0.6722, 0], ["Ir", "2b", 0, 0, 0.5], ["Ge", "4h", 0.3633, 0.8633, 0.5]], "relaxed_in": "r²SCAN", "starting_structure": "a calculated one from the Alexandria database"}, "values": {"sites": {"Sc": {"Vzz_1e21_V_per_m2": 1.14, "asymmetry": 0.94, "isotope": "45Sc", "quadrupole_coupling_size_MHz": 6.05, "highest_NQR_line_MHz": 1.18}, "Ir": {"Vzz_1e21_V_per_m2": -1.1, "asymmetry": 0.0, "Vzz_axis": "along c", "isotope": "191Ir", "quadrupole_coupling_size_MHz": 21.7, "highest_NQR_line_MHz": 10.8}, "Ge": {"Vzz_1e21_V_per_m2": 7.81, "asymmetry": 0.48, "isotope": "73Ge", "quadrupole_coupling_size_MHz": 37.0, "highest_NQR_line_MHz": 6.05}}}, "ground_state": {"method": "r²SCAN", "program": "dft", "energy_above_hull_meV_per_atom": 9, "magnetic_order": "none"}, "notes_on_the_results": {"notes": ["By Löwdin's projections in the DFT code, Ir's d orbitals hold 8.10 electrons, and dxy + dx²−y² − (dxz + dyz)/2 − dz² is −0.34, with z along the axis of Vzz. These counts move charge from anions to cations, so they compare only between sites with like neighbours, and to about 0.03 electron. A positive imbalance makes Vzz more positive, but uneven p orbitals, which aren't counted, often outweigh it.", "The gradient at Ir is less sure than the known error says.", "At Sc and Ge, a coarser mesh of k-points may change the gradient by up to a quarter, or by 0.04 × 10²¹ V/m² where it is small.", "Where the asymmetry is near 1, Vzz's sign and axis say little."]}, "run_times": {"this_property": ["r²SCAN single point with electric field gradients (10 atoms, 2,268 k-points): 93 s on 4 vCPUs (Intel Xeon).", "r²SCAN single point with electric field gradients on a coarser k-mesh as a check (10 atoms, 1,078 k-points): 73 s on 4 vCPUs (Intel Xeon).", "r²SCAN single point (10 atoms, 504 k-points): 28 s on 4 vCPUs (Intel Xeon).", "Together these used 13 vCPU-minutes."]}}